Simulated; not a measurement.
{"step": "SiClN(CH3)2* → N(CH3)2* + SiCl*", "face": "hexagonal MoSi₂(10-11)", "about": "Part of a network of reactions for the thermal atomic layer deposition of MoSi2 on itself. The slab was cut from the crystal at rev-vdW-DF2's lattice (a = 4.612, c = 6.600 Å), and is 6.8 Å thick, with its lowest 45% of atoms held and Si outermost. In rev-vdW-DF2 it had the lowest surface energy, by only 0.7%, of 24 endings of 6 low-index faces that aren't polar, each in its smallest cell, at chemical potentials midway between those of the film's equilibria with its two neighbouring solids. In rev-vdW-DF2's tests of this slab with Cl, CO and an adatom, a finer k-mesh than the energies' moved an energy of adsorption by up to 0.02 eV (1.5%), a wider cell (where the site was the same) by 0.02 eV (1.3%), and more held layers by 0.03 eV (2.0%), where the percentages are of those energies' mean size. The solid MoSi2 of a cycle's reactions is the usual form, against which this one's static energy is +0.028 eV an atom in rev-vdW-DF2. The film is taken to be this form of the crystal, though it may grow in another, or be amorphous.", "method": "Plane-wave PAW DFT in our DFT code. rev-vdW-DF2 made the structures and vibrations, from starts that learned potentials proposed, and r²SCAN+rVV10, optB88-vdW and RPBE are single points on those structures. optB88-vdW is close kin to rev-vdW-DF2, so their agreement shows little, and RPBE has no dispersion, so it binds large fragments too weakly. A star marks what is adsorbed. Each fragment is alone in its cell on a clean face, where a film that grows is crowded and rough. Energies are electronic, with no zero-point energy unless they say so. The slab is Mo18Si42, with its lowest 27 atoms held, in a cell of 1.07 nm² by 22.5 Å, with a dipole correction. Its k-mesh is 2×2 shifted for structures and 3×3 for energies, which are extrapolated from a Gaussian smearing of 0.2 eV. Each energy had a search for lower electronic states. rev-vdW-DF2's also tested for a magnet, and the other methods have spin only where it found one. Wavenumbers are with the slab held still, so by the reduced mass the stretch of a bond to one of its atoms is too low, by up to about half where that atom is much the lighter. Reactants and products are each at their lowest found, and apart, from runs that aren't among those timed here. Atoms count as bonded within 1.22 times the sum of their covalent radii plus 0.1 Å, and hollows of different stacking aren't told apart.", "search": "The learned potential PET-MAD began 18 scans and 40 guesses with the bonds half made, and refined the lowest, which it also tried at 24 other places. Another learned potential climbed from 32 copies of the lowest tops. DFT tried 3 of the lowest paths, and a lower one may exist. Moves between sites and conformers are taken to be faster than the step. One calculator jumped between all these structures, which is the likely cause of any warning on its trajectory's energy.", "known_errors": ["Against 15 barriers of small molecules on Ru, Rh, Ir and NiAl, derived from measurements (three are those of functionals that match molecular beams, one of them RPBE), the mean absolute error was 0.41 eV (46% of the mean size) in rev-vdW-DF2, 0.50 (55%) in r²SCAN+rVV10, 0.35 (39%) in optB88-vdW and 0.16 (18%) in RPBE. On average rev-vdW-DF2 put the 7 from the gas 0.56 eV (77%) too low, the 5 splittings on the surface 0.29 eV (31%) too low and the 3 recombinations 0.28 eV (22%) too high. In rev-vdW-DF2, 29 differences between them of over 0.2 eV (0.87 on average) were 58% off, and 86% had the right sign. So rev-vdW-DF2 missed our pass mark (0.2 eV and 25%, with differences under 50% off and 85% right in sign). RPBE met it. Trends between faces are barely tested. No measured case had a halogen, a precursor or a large ligand, or was on Mo or a silicide.", "A random 162 steps were searched again on PET-MAD alone, about three times as hard and from another seed. In rev-vdW-DF2 its top was over 0.1 eV lower (about 14% of a typical barrier) in 24, and that much higher in 11. Only 10 of the lower ones were converged saddles that lead to the products, and those were at most 0.5 eV lower.", "As a test of the program alone, VASP made r²SCAN+rVV10 single points on the same structures for 1099 steps of smaller fragments without spin. Its barriers differed from our DFT code's by a mean 0.004 eV (0.6% of their mean size), and by at most 0.03."], "outcome": "The top is a saddle that was converged on DFT's forces, with a negative curvature along its mode. DFT relaxations from its two sides gave the structures before and after it. Those could stop at 0.05 eV/Å, so either may be a shelf and no true minimum.", "top_above_the_reactants_eV": {"rev-vdW-DF2": 0.47, "r²SCAN+rVV10": 0.46, "optB88-vdW": 0.36, "RPBE": 0.35, "range": "0.12 eV, 29% of their mean size (0.11 eV without RPBE)"}, "reaction_energy_eV": {"rev-vdW-DF2": 0.0, "r²SCAN+rVV10": -0.07, "optB88-vdW": 0.02, "RPBE": -0.2, "range": "0.22 eV, of values near zero (0.09 eV without RPBE)", "signs": "too near zero to tell"}, "rates": {"about": "By transition-state theory, at kT/h over the highest in free energy of the top and the two sides, with no tunnelling, diffusion or count of equivalent paths. Where two fragments meet, a constant is per site, and is to be multiplied by both coverages. The adsorbate's atoms vibrate harmonically on a rigid slab, with imaginary modes and those under 50 cm⁻¹ raised to that, which understates the entropy of what is loosely bound.", "°C": [200, 300, 400], "forward": {"rev-vdW-DF2_zero_point_change_to_the_top_eV": -0.03, "rev-vdW-DF2_prefactor_over_the_top_at_300_°C_per_s": "1.2e+13", "log10_rate_constant_per_s": {"rev-vdW-DF2": [8.4, 9.2, 9.8], "r²SCAN+rVV10": [8.4, 9.3, 9.9], "optB88-vdW": [9.5, 10.2, 10.7], "RPBE": [9.6, 10.3, 10.7], "range": [1.2, 1.1, 0.9], "range_without_RPBE": [1.1, 1.0, 0.9]}}, "backward": {"rev-vdW-DF2_zero_point_change_to_the_top_eV": -0.01, "rev-vdW-DF2_prefactor_over_the_top_at_300_°C_per_s": "2.2e+12", "log10_rate_constant_per_s": {"rev-vdW-DF2": [7.4, 8.3, 8.9], "r²SCAN+rVV10": [6.7, 7.7, 8.4], "optB88-vdW": [8.8, 9.4, 9.9], "RPBE": [6.5, 7.5, 8.2], "range": [2.3, 1.9, 1.7], "range_without_RPBE": [2.1, 1.7, 1.5]}}}, "in_rev-vdW-DF2": {"apart": {"SiClN(CH3)2*": "N to 1 Si; Si to 2 Mo and 3 Si", "N(CH3)2*": "N to 2 Si", "SiCl*": "Si to 2 Mo and 3 Si"}, "along_the_path": {"before": {"eV_against_the_top_on_the_structures_mesh": -0.15, "parting_N5–Si10_Å": 2.02, "bonded": "N to 1 Si; Si to 2 Mo and 2 Si"}, "top": {"eV_against_the_top_on_the_structures_mesh": 0.0, "parting_N5–Si10_Å": 2.76, "bonded": "N to 1 Si; Si to 2 Mo and 2 Si"}, "after": {"eV_against_the_top_on_the_structures_mesh": -0.01, "parting_N5–Si10_Å": 3.12, "bonded": "N to 1 Si; Si to 2 Mo"}}, "at_the_top": {"bonds_to_the_slab_Å": {"N5–Si(s)": [1.78], "Si10–Mo(s)": [2.43, 2.49], "Si10–Si(s)": [2.83, 2.84]}, "own_bonds_Å": {"C1–N5": 1.46, "N5–C6": 1.46, "Si10–Cl11": 2.09}, "bader_charge_e": -0.72, "bader_charges_e": {"C1": 0.32, "N5": -1.4, "C6": 0.32, "Si10": 0.69, "Cl11": -0.74}, "work_function_eV": {"clean": 5.07, "with_it": 4.47}, "d_band_centre_of_the_bonded_atoms_when_clean_eV": -0.19, "largest_move_of_a_slab_atom_Å": 1.37, "wavenumbers_cm-1": "6i 77 94 113 121 169 177 210 244 266 292 309 333 512 538 922 1029 1066 1109 1130 1221 1383 1407 1412 1428 1432 1446 2889 2895 2955 2971 3002 3028", "structure_Å": "C1 0.00 0.00 2.68; H2 -0.09 -0.66 3.55; H3 0.34 1.00 3.01; H4 -1.00 0.10 2.23; N5 0.95 -0.58 1.72; C6 2.19 -0.97 2.40; H7 1.97 -1.73 3.16; H8 2.66 -0.09 2.89; H9 2.90 -1.39 1.68; Si10 -0.70 -2.35 0.40; Cl11 -1.03 -3.08 2.34; Si(s) 0.95 -0.08 0.02; Mo(s) -0.28 -3.54 -1.67; Mo(s) -1.64 -0.62 -1.13; Si(s) 1.80 -3.62 0.01"}}, "notes_on_the_results": {"doubts": ["The top moves an atom of the slab by 1.37 Å, so it doesn't simply lie on the face as that was cut."]}, "run_times": ["a search for a fragment's poses with the learned potential PET-MAD (71 atoms): 513 s on 16 vCPUs (AMD EPYC).", "a search for a step's saddles with the learned potential PET-MAD (71 atoms): 459 s on 16 vCPUs (AMD EPYC).", "rev-vdW-DF2 search for a saddle and its ends in our DFT code, with the learned potential PET-MAD choosing the steps (71 atoms): 954 s on 16 vCPUs (Intel Xeon).", "rev-vdW-DF2 relaxation of a slab in our DFT code (60 atoms): 35 s on 16 vCPUs (Intel Xeon).", "rev-vdW-DF2 single point on a slab in our DFT code, with a search for lower electronic states, 3 runs (60 to 71 atoms): 17 to 202 s each on 16 vCPUs (AMD EPYC).", "r²SCAN+rVV10 single point on a slab in our DFT code, with a search for lower electronic states, 2 runs (60 to 71 atoms): 61 to 95 s each on 16 vCPUs (AMD EPYC).", "optB88-vdW single point on a slab in our DFT code, with a search for lower electronic states, 2 runs (60 to 71 atoms): 30 to 101 s each on 16 vCPUs (AMD EPYC, Intel Xeon).", "RPBE single point on a slab in our DFT code, with a search for lower electronic states, 2 runs (60 to 71 atoms): 34 to 50 s each on 16 vCPUs (Intel Xeon).", "searches for saddles and their ends with a learned potential, and not DFT (71 atoms): 42 s on one shared H100.", "rev-vdW-DF2 force constants of an adsorbate by finite differences in our DFT code, 2 runs (71 atoms): 348 to 356 s each on 16 vCPUs (AMD EPYC, Intel Xeon)."]}